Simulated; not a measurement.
{"formula": "Zr2PdAu", "space_group": "P4/mmm", "property": "optical response and colour of a metal", "method": {"name": "r²SCAN", "program": "dft", "known_error": "In our tests on 21 metals, its reflectance near 633 nm missed the measured one by 4 percentage points in the median, but by 19 to 28 in copper, TiN and AuAl₂, and in an earlier test by 38 in VN."}, "notes": ["The spectrum is that of independent particles, without local fields or spin–orbit coupling. The free electrons' damping isn't calculated, but taken as 0.1 eV. The transitions between bands are smeared by 0.1 eV, and their lifetimes, which would smooth peaks and dips, are left out.", "A reflectance is a flat surface's at normal incidence, and the colour is that of its mirror reflection in daylight. They and ε are means over polarisations. The film is free-standing and has that mean ε, and the sunlight is AM1.5G. The sphere is far smaller than the wavelength, and a value for a range is a mean over photon energy. The dip is the lowest clear local minimum from 390 to 750 nm, and its place is only rough.", "r²SCAN puts the filled d bands of Au too high, so any transitions from them begin too low, in a true metal by some tenths of an eV.", "The lowest plasmon is taken as the first energy at which ε₁ rises through zero with an ε₂ under 2, or under 5 if that zero is sharp. The strongest peak of energy loss can lie far higher. Over 8 eV ε₁ often grazes zero, so the plasmon can be many eV wide, and another zero could have counted. Its energy hasn't been tested against measurement."], "caution": "The crystal's structure or ground state is in some doubt; see the notes after the results.", "structure": {"cell": {"a": 4.337, "c": 4.006}, "sites": [["Zr", "2e", 0, 0.5, 0.5], ["Pd", "1a", 0, 0, 0], ["Au", "1c", 0.5, 0.5, 0]], "relaxed_in": "r²SCAN", "starting_structure": "a calculated one from the Alexandria database"}, "values": {"unscreened_plasma_energy_of_free_electrons_eV": 6.58, "least_unscreened_plasma_energy_over_polarisations_eV": 6.38, "polarisation_of_plasmon_and_onset": "none, as they are those of the mean ε", "lowest_plasmon_eV": 12.54, "interband_onset_eV": null, "reflectance_percent": {"450 nm": 43, "550 nm": 59, "633 nm": 72, "650 nm": 73}, "permittivity_at_633_nm": {"ε1": -12, "ε2": 9.0}, "dip_in_reflectance": {"wavelength_nm": 390, "reflectance_percent": 33}, "interband_ε2": {"0.5 eV": 61, "0.75 eV": 48, "1 eV": 35, "1.25 eV": 21, "1.5 eV": 16, "2 eV": 8.0, "3 eV": 6.7, "5 eV": 6.5}, "plasmonic_quality_−ε1/ε2_at_633_nm": 1.4, "colour_CIELAB": {"L*": 82, "a*": 5, "b*": 18, "C*": 19}, "sunlight_absorbed_by_an_opaque_piece_percent": 30, "daylight_through_a_10_nm_film_percent": 45, "width_of_hyperbolic_range_eV": 0.0, "absorption_of_a_small_sphere_in_water_um2_per_um3": {"400 to 700 nm": 28, "700 to 1350 nm": 3.5}, "mean_interband_ε2_from_800_to_2500_nm": 35}, "ground_state": {"method": "r²SCAN", "program": "dft", "energy_above_hull_meV_per_atom": 91, "magnetic_order": "none"}, "notes_on_the_results": {"notes": ["The free electrons' plasma energy is 6.58 eV (6.7 across c and 6.4 along c). The mean ε₁ first rises through zero at 2.94 eV, but with an ε₂ of 6.7 that is too damped to count as a plasmon. The lowest zero that is sharp, or has little loss, is the plasmon at 12.54 eV.", "Up to 8 eV, the mean ε₂ of the transitions between bands has local peaks of 10 at 3.8 eV and 10 at 6.1 eV. It is already over 1 at 0.3 eV, the lowest energy that is looked at, so no onset is given. A clear window, in which it stays under 1 just above the plasmon, is looked for only where the plasmon lies under 5 eV.", "At 633 nm, by axis, ε is −16 + 11i across c and −5.7 + 6.0i along c. Depending on the polarisation, it reflects 78% across c and 61% along c, a contrast of 17 points.", "Between 0.5 and 5 eV, a small sphere of it in water absorbs with its most prominent peak at 2.84 eV, where its cross-section for each volume is 38 μm² per μm³ and ε is −2.1 + 7.4i for the polarisation that absorbs most. By 5 eV that cross-section has risen further, to 62. The sphere's plasmon needs ε₁ near −3.5 and a small ε₂.", "From 3.89 eV to 5.38 eV, ε₁ is negative for one polarisation and positive for another, and that is the widest of several such stretches. But to count as hyperbolic it has to be larger in size than ε₂ in both, and no such range is 0.05 eV wide. Within that stretch it comes nearest at 4.84 eV, where ε is −2.2 + 7.5i across c and 3.2 + 6.5i along c.", "The remaining notes are on the crystal's structure and ground state.", "Another structure of this formula, one built by analogy with a form of Er₂PtAu, in space group Pmc2_1, lies 71 meV per atom below the crystal."]}, "run_times": {"this_property": ["r²SCAN single point with independent-particle optics (4 atoms, 768 k-points, 384-point k-mesh for the optics, 71 bands, k·p interpolation between the k-points): 29 s on 4 vCPUs (Intel Xeon)."]}}